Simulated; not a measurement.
{"formula": "NpHCl5", "space_group": "C2/c", "property": "magnetic ground state among collinear orders", "method": {"name": "r²SCAN+rVV10", "program": "dft", "known_error": "On compounds of Ce, Yb and the actinides in our tests, it told rightly whether a magnet has a net moment or is an antiferromagnet in 29 of 41, and gave moments to 30 of 43 that have no magnetic order."}, "notes": ["The moments are spins alone, and a site's is that within a sphere whose radius is about 0.4 of its atom's shortest bond.", "A label such as Cl3 counts that element's sites, in the structure's order.", "The values with spin–orbit coupling rest on a further run, with no atom moved and the spins started along c. All the others leave it out. A small change in an actinide's spin doesn't show that the coupling matters little.", "A partly filled 5f shell has several states in r²SCAN, and a calculation can end in one that is up to 0.1 eV per atom above the lowest, with another gap and another ranking of the magnetic orders.", "The moments on neptunium are the spins alone, without the orbital moment, which opposes the spin and is usually as large or larger. The real moments on neptunium, and their order, may be quite different, or they may vanish.", "r²SCAN puts the filled 5f levels of neptunium too high and the empty ones too low, so the real gap may be much wider than r²SCAN's, as it was by 1.5 to 2 eV in our tests of three dioxides."], "caution": "Some of these results are doubtful; see the notes after them.", "structure": {"cell": {"a": 6.809, "b": 12.428, "c": 9.005, "beta": 107.03}, "sites": [["Np", "4c", 0.25, 0.25, 0], ["H", "4e", 0, 0.147, 0.25], ["Cl", "4e", 0, 0.6501, 0.25], ["Cl", "8f", 0.0559, 0.1427, 0.4303], ["Cl", "8f", 0.2065, 0.4024, 0.1672]], "relaxed_in": "r²SCAN+rVV10", "starting_structure": "a calculated one from the Alexandria database"}, "values": {"magnetic_order": "ferromagnetic", "kind_of_order_is_decided_in_this_method": false, "net_moment_μB_per_formula_unit": 3.0, "magnetisation_T": 0.19, "site_moments_μB": {"Np": 2.82, "Cl3": -0.04}, "with_spin_orbit": {"sizes_of_spin_moments_μB": {"Np": 2.68}, "net_spin_moment_μB_per_formula_unit": 2.88}, "without_it_on_the_same_k_points": {"sizes_of_spin_moments_μB": {"Np": 2.82}, "net_spin_moment_μB_per_formula_unit": 3.0}, "list_of_orders": [{"order": "parallel spins", "energy_meV_per_magnetic_atom": 0}, {"order": "spins opposed in none of the Np–Np pairs at 4.78 Å, none at 6.39 Å and all at 7.09 Å", "energy_meV_per_magnetic_atom": 0.1}, {"order": "spins opposed in none of the Np–Np pairs at 4.78 Å, all at 6.39 Å and half at 7.09 Å", "energy_meV_per_magnetic_atom": 0.1}, {"order": "spins opposed in half of the Np–Np pairs at 4.78 Å, none at 6.39 Å and 1/4 at 7.09 Å", "energy_meV_per_magnetic_atom": 1.3}, {"order": "spins opposed in all of the Np–Np pairs at 4.78 Å, none at 6.39 Å and half at 7.09 Å", "energy_meV_per_magnetic_atom": 2.7}]}, "ground_state": {"method": "r²SCAN+rVV10", "program": "dft", "energy_above_hull_meV_per_atom": 56}, "notes_on_the_results": {"notes": ["By their coarse meshes of k-points, the list's energies can be several meV off.", "The magnetic order is undecided, since the lowest states are too close to rank with confidence. One of them has opposed spins and no net moment, and the values are for another.", "This is the lowest state found from 15 collinear starts. The list's distances and energies, per Np, are from rougher runs with fewer k-points, on the structure relaxed from parallel spins. With the full k-points, and relaxed only where that promised a gain, the best other state lies 0.1 meV per Np higher. In the rougher runs, an opposed order at +2.7 meV per Np has a gap in r²SCAN+rVV10 that is 0.27 eV wider than parallel spins'. The list leaves out further states, from +1.4 up."]}}